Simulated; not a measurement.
{"formula": "Sc6ZrSn", "space_group": "P4/mmm", "property": "optical response and colour of a metal", "method": {"name": "r²SCAN", "program": "dft", "known_error": "In our tests on 21 metals, its reflectance near 633 nm missed the measured one by 4 percentage points in the median, but by 19 to 28 in copper, TiN and AuAl₂, and in an earlier test by 38 in VN."}, "notes": ["The spectrum is that of independent particles, without local fields or spin–orbit coupling. The free electrons' damping isn't calculated, but taken as 0.1 eV. The transitions between bands are smeared by 0.1 eV, and their lifetimes, which would smooth peaks and dips, are left out.", "A reflectance is a flat surface's at normal incidence, and the colour is that of its mirror reflection in daylight. They and ε are means over polarisations. The film is free-standing and has that mean ε, and the sunlight is AM1.5G. The sphere is far smaller than the wavelength, and a value for a range is a mean over photon energy.", "These are the figures of the magnetic order that is given, and can change much with that order. The plasma energy and colour can be far off if the moments are false. Its magnetic order, with its orbitals, has less symmetry than the structure, and so adds to any difference between polarisations. Domains, or warmth, would average that part out.", "The lowest plasmon is taken as the first energy at which ε₁ rises through zero with an ε₂ under 2, or under 5 if that zero is sharp. The strongest peak of energy loss can lie far higher. Over 8 eV ε₁ often grazes zero, so the plasmon can be many eV wide, and another zero could have counted. Its energy hasn't been tested against measurement."], "caution": "The crystal's structure or ground state is in some doubt; see the notes after the results.", "values": {"unscreened_plasma_energy_of_free_electrons_eV": 1.97, "polarisation_of_plasmon_and_onset": "along c", "lowest_plasmon_eV": 13.94, "interband_onset_eV": null, "reflectance_percent": {"450 nm": 46, "550 nm": 53, "633 nm": 57, "650 nm": 57}, "permittivity_at_633_nm": {"ε1": -3.8, "ε2": 18}, "interband_ε2": {"0.5 eV": 70, "0.75 eV": 52, "1 eV": 33, "1.25 eV": 28, "1.5 eV": 25, "2 eV": 17, "3 eV": 11, "5 eV": 6.2}, "plasmonic_quality_−ε1/ε2_at_633_nm": 0.21, "colour_CIELAB": {"L*": 78, "a*": 1, "b*": 6, "C*": 7}, "sunlight_absorbed_by_an_opaque_piece_percent": 43, "daylight_through_a_10_nm_film_percent": 30, "width_of_hyperbolic_range_eV": null, "absorption_of_a_small_sphere_in_water_um2_per_um3": {"400 to 700 nm": 20, "700 to 1350 nm": 5.5}, "mean_interband_ε2_from_800_to_2500_nm": 39}, "structure": {"cell": {"a": 6.537, "c": 4.468}, "sites": [["Sc", "2e", 0, 0.5, 0.5], ["Sc", "4j", 0.2446, 0.2446, 0], ["Zr", "1b", 0, 0, 0.5], ["Sn", "1d", 0.5, 0.5, 0.5]], "relaxed_in": "r²SCAN", "starting_structure": "a calculated one from the Alexandria database"}, "ground_state": {"method": "r²SCAN", "program": "dft", "energy_above_hull_meV_per_atom": 95, "magnetic_order": "antiferromagnetic"}, "notes_on_the_results": {"notes": ["The free electrons' plasma energy is 1.97 eV (1.6 across c and 2.6 along c). The plasmon is given for light polarised along c, where the crystal conducts best. That polarisation's ε₁ first rises through zero at 1.10 eV, but with an ε₂ of 24 that is too damped to count as a plasmon. The lowest zero that is sharp, or has little loss, is the plasmon at 13.94 eV.", "For light polarised along c, the ε₂ of the transitions between bands is already over 1 at 0.3 eV, the lowest energy that is looked at, so no onset is given. A clear window, in which it stays under 1 just above the plasmon, is looked for only where the plasmon lies under 5 eV.", "At 633 nm, by axis, ε is −6.1 + 18i across c and 0.90 + 17i along c. Depending on the polarisation, it reflects 60% across c and 50% along c, a contrast of 10 points.", "The absorption of a small sphere of it in water has no strong, clear peak between 0.5 and 5 eV, but rises to 84 μm² per μm³ by 5 eV. The sphere's plasmon needs ε₁ near −3.5 and a small ε₂.", "From 1.56 eV to 2.07 eV, ε₁ is negative for one polarisation and positive for another, and that is the widest of several such stretches. But to count as hyperbolic it has to be larger in size than ε₂ in both, and no such range is 0.05 eV wide. Within that stretch it comes nearest at 1.80 eV, where ε is −6.4 + 22i across c and 1.7 + 17i along c.", "The order of its spins splits polarisations that the structure makes alike, so its contrast between polarisations and any hyperbolic range may owe something to that order, and aren't given as values.", "The remaining notes are on the crystal's structure and ground state.", "DFT often gives a metal weak moments that the real one lacks, so this one's may not be real.", "In its magnetic order, a distortion strains the crystal by up to 2.5% and shifts atoms by up to 0.03 Å, which is averaged out in the structure that is given."]}, "run_times": {"this_property": ["r²SCAN single point with independent-particle optics (8 atoms, 512 k-points, 136 bands, k·p interpolation between the k-points, spin-polarised): 1.8 min on 16 vCPUs (AMD EPYC)."]}}